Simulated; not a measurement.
{"formula": "Ag2BeSiSe4", "space_group": "I-4", "property": "electric field gradients and quadrupole couplings", "method": {"name": "r²SCAN", "program": "dft", "known_error": "In our tests on 74 crystals, 83 quadrupole couplings of various elements lay typically 10% from the measured ones, and within 25% four times in five, though small ones can be far off."}, "notes": ["The gradients are for atoms at rest. Vzz is the tensor's principal value of largest size. A site's number counts its element's sites in the structure's order.", "The remaining notes are on the crystal's structure and ground state.", "r²SCAN puts Cu's and Ag's filled d levels too high, so such a compound's gap is typically 0.6 to 1.1 eV too narrow, and can close."], "structure": {"cell": {"a": 5.907, "c": 10.243}, "sites": [["Ag", "2a", 0, 0, 0], ["Ag", "2c", 0, 0.5, 0.25], ["Be", "2b", 0, 0, 0.5], ["Si", "2d", 0, 0.5, 0.75], ["Se", "8g", 0.1946, 0.2484, 0.6219]], "relaxed_in": "r²SCAN", "starting_structure": "a calculated one from the Alexandria database"}, "values": {"sites": {"Ag1": {"Vzz_1e21_V_per_m2": 5.26, "asymmetry": 0.0}, "Ag2": {"Vzz_1e21_V_per_m2": 7.59, "asymmetry": 0.0}, "Be": {"Vzz_1e21_V_per_m2": 0.0}, "Si": {"Vzz_1e21_V_per_m2": -0.039, "asymmetry": 0.0}, "Se": {"Vzz_1e21_V_per_m2": 24.6, "asymmetry": 0.35}}}, "ground_state": {"method": "r²SCAN", "program": "dft", "energy_above_hull_meV_per_atom": 17, "magnetic_order": "none"}, "notes_on_the_results": {"notes": ["At Be, Vzz is under 0.005 in size, and is counted as zero."]}, "run_times": {"this_property": ["r²SCAN single point with electric field gradients (8 atoms, 245 k-points): 16 s on 4 vCPUs (AMD EPYC)."]}}